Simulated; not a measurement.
{"formula": "MgAg2Ga2", "space_group": "C2/m", "property": "electric field gradients and quadrupole couplings", "method": {"name": "r²SCAN", "program": "dft", "known_error": "In our tests on 74 crystals, 83 quadrupole couplings of various elements lay typically 10% from the measured ones, and within 25% four times in five, though small ones can be far off."}, "notes": ["The gradients are for atoms at rest. Vzz is the tensor's principal value of largest size. A coupling is the size of eQVzz/h, for the isotope's tabulated quadrupole moment Q (Stone, IAEA, INDC(NDS)-0833, 2021)."], "caution": "Some of these results are doubtful; see the notes after them.", "values": {"sites": {"Mg": {"Vzz_1e21_V_per_m2": -0.63, "asymmetry": 0.07, "isotope": "25Mg", "quadrupole_coupling_size_MHz": 3.03, "highest_NQR_line_MHz": 0.908}, "Ag": {"Vzz_1e21_V_per_m2": -3.7, "asymmetry": 0.05}, "Ga": {"Vzz_1e21_V_per_m2": -5.88, "asymmetry": 0.38, "Vzz_axis": "along a", "isotope": "69Ga", "quadrupole_coupling_size_MHz": 24.3, "highest_NQR_line_MHz": 12.5}}}, "structure": {"cell": {"a": 9.261, "b": 3.137, "c": 6.909, "beta": 118.83}, "sites": [["Mg", "2a", 0, 0, 0], ["Ag", "4i", 0.403, 0, 0.611], ["Ga", "4i", 0.1932, 0, 0.7869]], "relaxed_in": "r²SCAN", "starting_structure": "a calculated one from the Alexandria database"}, "ground_state": {"method": "r²SCAN", "program": "dft", "energy_above_hull_meV_per_atom": 71, "magnetic_order": "none"}, "notes_on_the_results": {"notes": ["By Löwdin's projections, Ga's p orbital along the axis of Vzz holds 1.07 electrons, and the two across it 0.76 each on average. These counts move charge from anions to cations, so they compare only between sites with like neighbours, and to about 0.03 electron. In our tests such counts followed large changes of a gradient, but not always those of about 10%.", "At Mg and Ag, a coarser mesh of k-points may change the gradient by up to a quarter, or by 0.04 × 10²¹ V/m² where it is small."]}, "run_times": {"this_property": ["r²SCAN single point with electric field gradients, 2 runs (5 atoms): 15 s (2,112 k-points) and 23 s (4,800 k-points) on 16 vCPUs (AMD EPYC).", "r²SCAN single point (5 atoms, 1,080 k-points): 28 s on 4 vCPUs (AMD EPYC).", "Together these used 12 vCPU-minutes."]}}